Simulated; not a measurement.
{"formula": "Sr2FeIr", "space_group": "R3m", "property": "Mössbauer parameters", "of": {"nucleus": "193Ir"}, "method": {"name": "r²SCAN+rVV10", "program": "dft", "known_error": "These runs use the DFT code's usual PAW data, as the ground state did."}, "notes": ["The hyperfine field rests on the calculated magnetic order, leaves out its orbital and dipolar parts, which can be as large, and isn't given as a value. It has hardly been tested at this nucleus, and may be several times off.", "Spin–orbit coupling is left out, which can move the gradients at and beside Ir. In our tests it moved some heavy elements' by next to nothing, and Bi's in Bi₂Se₃ by over half.", "The gradients are those of the magnetic state, whose order, uneven filling of the orbitals or slight distortion can give a site a gradient or an asymmetry that the structure's symmetry forbids.", "The remaining notes are on the crystal's structure and ground state.", "r²SCAN puts the magnetic metals Cr, Fe and Co too low in energy beside many of their compounds, so one that has been made can seem unstable, most of all where that element is among its competing phases.", "r²SCAN+rVV10 can give a metal moments that are too large, or that the real one lacks, and can choose the wrong order."], "caution": "The crystal's structure or ground state is in some doubt; see the notes after the results.", "structure": {"cell": {"a": 4.193, "c": 24.615}, "sites": [["Sr", "3a", 0, 0, 0], ["Sr", "3a", 0, 0, 0.1714], ["Fe", "3a", 0, 0, 0.4186], ["Ir", "3a", 0, 0, 0.7528]], "relaxed_in": "r²SCAN+rVV10", "starting_structure": "a calculated one from the Alexandria database"}, "values": {"sites": {"Ir": {"isomer_shift_mm_per_s": 2.38, "quadrupole_splitting_mm_per_s": -1.21, "Vzz_1e21_V_per_m2": -7.26, "asymmetry": 0.72, "Vzz_axis": "at right angles to c", "contact_hyperfine_field_T": null}}}, "ground_state": {"method": "r²SCAN+rVV10", "program": "dft", "energy_above_hull_meV_per_atom": 67, "magnetic_order": "antiferromagnetic"}, "notes_on_the_results": {"notes": ["The parameters are for atoms at rest. Velocities are for the γ ray of 73 keV. The splitting has the sign of eQVzz, for the ground level's tabulated quadrupole moment Q of +751 mb (Stone, IAEA, INDC(NDS)-0833, 2021).", "At Ir the calculation gives a contact hyperfine field of size 1.9 T.", "By Löwdin's projections in the DFT code, Ir's d orbitals hold 8.23 electrons, and dxy + dx²−y² − (dxz + dyz)/2 − dz² is +0.14, with z along the axis of Vzz. These counts move charge from anions to cations, so they compare only between sites with like neighbours, and to about 0.03 electron. A positive imbalance makes Vzz more positive, but uneven p orbitals, which aren't counted, often outweigh it.", "The isomer shift is against Ir metal, from the density at the nucleus by a straight line that is fitted to the measured shifts of 7 sites. So few sites make the known error itself unsure, and five of them are complex ions, which we calculated in salts of our own choice.", "The remaining notes are on the crystal's structure and ground state.", "A non-collinear magnetic order, of which none was calculated, is likely to be lower.", "In its magnetic order, a distortion strains the crystal by up to 2.9% and shifts atoms by up to 0.10 Å, which is averaged out in the structure that is given."]}, "run_times": {"this_property": ["r²SCAN+rVV10 single point with electric field gradients (16 atoms, 400 k-points, spin-polarised): 7.4 min on 16 vCPUs (Intel Xeon).", "r²SCAN+rVV10 single point with electric field gradients on a coarser k-mesh as a check (16 atoms, 192 k-points, spin-polarised): 4.2 min on 16 vCPUs (Intel Xeon).", "r²SCAN+rVV10 single point (16 atoms, 192 k-points, spin-polarised): 3.1 min on 16 vCPUs (Intel Xeon).", "Together these used 3.9 vCPU-hours."]}}